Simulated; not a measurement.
{"series": "XPS lines: the O vacancy in a stack of HfO₂ on Si(001), by its depth at interface 2, the lower (001) face of Si under HfO₂", "what_changes": "its depth. The atom with the hole differs too, as each member says", "about": "These values are gathered from the members' own records, and the series may have further members that aren't given here. A pair of members is compared in the methods that have both. The methods disagree on it if two put it in opposite orders, each by more than any stated margin, and it's otherwise too close to tell if one is within that margin. Signs are counted likewise. A percentage is null where the mean size is within the margin. Agreement between methods doesn't show that they're right.", "quantities": [{"quantity": "the change that the defect makes in an atom's Hf 4f binding energy, in eV, with the defect in charge 0", "methods_and_checks": ["XPS binding energies by ΔSCF in VASP 6.6.1, with plane waves to 420 eV and PAW potentials, in the screened hybrid HSE06, the meta-GGA r²SCAN and the GGA PBEsol, each self-consistent. A binding energy is the total energy with one core electron taken from one atom, less the ground state's, with the atoms held. The valence electrons relax about the hole. The hole is spherical and has no spin, and the other core electrons are frozen, so there are no multiplets, spin–orbit splittings, satellites or widths. The structures were relaxed beforehand in our DFT code's HSE06. The runs have the one k-point (¼, ¼, ¼). The electron leaves the cell, and the hole's periodic images are removed by this study's own solution of Komsa and Pasquarello's model, with the layers' calculated optical permittivities. That leaves a lone hole at its nearest interface, with the thick layer on each side going on for ever, and with any layer of under 8.5 Å between them as it is. No layer has free carriers. The defect has the lowest form that a search found near its site, from starts that were built by rule or proposed by learned potentials. It's named as it was built, and its bonds show what it became. Only a few of the added and near atoms have a hole. Most near ones were picked for a bond to an added atom or for the largest change of their potential in our DFT code, so they aren't typical. Each charge has the spin that a search for lower electronic states found in our DFT code, and keeps it with the hole. Of the charges that stayed at the defect, those given are up to three that HSE06 has lowest as the Fermi level crosses the gap of Si, with the one at its top, and the neutral one of a bare O vacancy. None under −4 was tried, and those over +4 only for some impurities and added protons. The defect's own images are removed by that model too, with static permittivities, and its cell is lined up with the clean stack at the far atoms. Each binding energy is calculated as a difference from the same line in a gas. A shift uses no measured value. The valence edge of Si is its bulk's, at the layer's middle in the clean stack, in each functional's own bands, and a crystal's includes spin–orbit coupling. Its distance from this cell's last filled level is our DFT code's, with r²SCAN's for PBEsol. A measurement from the Fermi level is higher by that level's height over the edge. Against measurements, this study's HSE06 values (r²SCAN's at metals) were off on average by 0.32 eV (28.4%) in 55 shifts of atoms at interfaces or defects (with the right sign in 50 of the 51 of 0.3 eV or more), 0.33 eV (12.1%) in 16 shifts between layers (with the right sign in 16 of the 16 of 0.3 eV or more) and 0.42 eV (42% of a typical shift of 1 eV) in 38 lines counted from another element's or from a metal's Fermi level. Our marks are 25% with nine right signs in ten for each of the first two groups, and 0.5 eV for the third. By those, the first misses. Without GeO₂'s values, whose miss led us to change Ge's PAW file, the first group was 0.29 eV (26.6%) off, and the first misses. 49 more measured values have no calculated one. A measured peak's assignment to a bonding is itself often inferred, and some were measured on another shell, as Ga's and Ge's 3d. As a test of the frozen core, HSE06's shifts between gas molecules were set against all-electron ΔSCF in PySCF: Hf 4f was, on average over 3 shifts, 0.29 eV (21%) too large. Each value is one atom's, in one small model, and atoms of one bonding differ by a few tenths of an eV in a glass. The core is frozen but for the hole."], "members": [{"member": "a vacancy of O (built at O233), 6.6 Å into the amorphous HfO₂ from interface 2: Hf129, 3.8 Å from the defect's centre, with bonds to six O", "HSE06": -0.03, "r²SCAN": -0.03, "PBEsol": -0.04}, {"member": "a vacancy of O (built at O233), 6.6 Å into the amorphous HfO₂ from interface 2: Hf160, 2.0 Å from the defect's centre, with bonds to five O and one Hf", "HSE06": -0.37, "r²SCAN": -0.34, "PBEsol": -0.25}, {"member": "a vacancy of O (built at O196), 4.2 Å into the amorphous HfO₂ from interface 2: Hf174, 2.0 Å from the defect's centre, with bonds to five O", "HSE06": -0.73, "r²SCAN": -0.69, "PBEsol": -0.55}, {"member": "a vacancy of O (built at O175), 3.2 Å into the amorphous HfO₂ from interface 2: Hf213, 2.1 Å from the defect's centre, with bonds to five O", "HSE06": -0.73, "r²SCAN": -0.67, "PBEsol": -0.54}, {"member": "a vacancy of O (built at O120), 0.9 Å into the amorphous HfO₂ from interface 2: Hf143, 1.9 Å from the defect's centre, with bonds to five O and one Si", "HSE06": -0.2, "r²SCAN": -0.21, "PBEsol": -0.14}], "agreement": {"margin": 0.1, "all methods": {"on_each_member's_sign": {"agree": 4, "disagree": 0, "too_close_to_tell": 1}, "on_each_pair's_order": {"agree": 8, "disagree": 0, "too_close_to_tell": 2}}, "r²SCAN against HSE06": {"on_each_member's_sign": {"agree": 4, "disagree": 0, "too_close_to_tell": 1}, "on_each_pair's_order": {"agree": 9, "disagree": 0, "too_close_to_tell": 1}, "mean_difference": 0.024, "mean_absolute_difference_as_percent_of_the_mean_size": 6.8, "mean_absolute_difference_in_changes_between_members_as_percent_of_their_mean_size": 9.3}, "PBEsol against HSE06": {"on_each_member's_sign": {"agree": 4, "disagree": 0, "too_close_to_tell": 1}, "on_each_pair's_order": {"agree": 8, "disagree": 0, "too_close_to_tell": 2}, "mean_difference": 0.108, "mean_absolute_difference_as_percent_of_the_mean_size": 27.2, "mean_absolute_difference_in_changes_between_members_as_percent_of_their_mean_size": 26.9}}}, {"quantity": "the change that the defect makes in an atom's O 1s binding energy, in eV, with the defect in charge 0", "methods_and_checks": ["XPS binding energies by ΔSCF in VASP 6.6.1, with plane waves to 420 eV and PAW potentials, in the screened hybrid HSE06, the meta-GGA r²SCAN and the GGA PBEsol, each self-consistent. A binding energy is the total energy with one core electron taken from one atom, less the ground state's, with the atoms held. The valence electrons relax about the hole. The hole is spherical and has no spin, and the other core electrons are frozen, so there are no multiplets, spin–orbit splittings, satellites or widths. The structures were relaxed beforehand in our DFT code's HSE06. The runs have the one k-point (¼, ¼, ¼). The electron leaves the cell, and the hole's periodic images are removed by this study's own solution of Komsa and Pasquarello's model, with the layers' calculated optical permittivities. That leaves a lone hole at its nearest interface, with the thick layer on each side going on for ever, and with any layer of under 8.5 Å between them as it is. No layer has free carriers. The defect has the lowest form that a search found near its site, from starts that were built by rule or proposed by learned potentials. It's named as it was built, and its bonds show what it became. Only a few of the added and near atoms have a hole. Most near ones were picked for a bond to an added atom or for the largest change of their potential in our DFT code, so they aren't typical. Each charge has the spin that a search for lower electronic states found in our DFT code, and keeps it with the hole. Of the charges that stayed at the defect, those given are up to three that HSE06 has lowest as the Fermi level crosses the gap of Si, with the one at its top, and the neutral one of a bare O vacancy. None under −4 was tried, and those over +4 only for some impurities and added protons. The defect's own images are removed by that model too, with static permittivities, and its cell is lined up with the clean stack at the far atoms. Each binding energy is calculated as a difference from the same line in a gas, and put on an absolute scale by the measured O 1s at 539.9 eV in H₂O (as given in Huang, J. Chem. Theory Comput., 20, 7990, 2024). A shift uses no measured value. The valence edge of Si is its bulk's, at the layer's middle in the clean stack, in each functional's own bands, and a crystal's includes spin–orbit coupling. Its distance from this cell's last filled level is our DFT code's, with r²SCAN's for PBEsol. A measurement from the Fermi level is higher by that level's height over the edge. Against measurements, this study's HSE06 values (r²SCAN's at metals) were off on average by 0.32 eV (28.4%) in 55 shifts of atoms at interfaces or defects (with the right sign in 50 of the 51 of 0.3 eV or more), 0.33 eV (12.1%) in 16 shifts between layers (with the right sign in 16 of the 16 of 0.3 eV or more) and 0.42 eV (42% of a typical shift of 1 eV) in 38 lines counted from another element's or from a metal's Fermi level. Our marks are 25% with nine right signs in ten for each of the first two groups, and 0.5 eV for the third. By those, the first misses. Without GeO₂'s values, whose miss led us to change Ge's PAW file, the first group was 0.29 eV (26.6%) off, and the first misses. 49 more measured values have no calculated one. A measured peak's assignment to a bonding is itself often inferred, and some were measured on another shell, as Ga's and Ge's 3d. Of the shifts in the first two groups, O's 12 were 0.50 eV (32.1%) off. As a test of the frozen core, HSE06's shifts between gas molecules were set against all-electron ΔSCF in PySCF: O 1s was, on average over 15 shifts, 0.02 eV (1%) off. Each value is one atom's, in one small model, and atoms of one bonding differ by a few tenths of an eV in a glass. The core is frozen but for the hole."], "members": [{"member": "a vacancy of O (built at O233), 6.6 Å into the amorphous HfO₂ from interface 2: O128, 2.4 Å from the defect's centre, with bonds to three Hf", "HSE06": 0.47, "r²SCAN": 0.44, "PBEsol": 0.43}, {"member": "a vacancy of O (built at O233), 6.6 Å into the amorphous HfO₂ from interface 2: O228, 2.8 Å from the defect's centre, with bonds to three Hf", "HSE06": -0.07, "r²SCAN": -0.08, "PBEsol": -0.08}, {"member": "a vacancy of O (built at O196), 4.2 Å into the amorphous HfO₂ from interface 2: O155, 3.7 Å from the defect's centre, with bonds to three Hf", "HSE06": -0.12, "r²SCAN": -0.12, "PBEsol": -0.1}, {"member": "a vacancy of O (built at O196), 4.2 Å into the amorphous HfO₂ from interface 2: O187, 2.6 Å from the defect's centre, with bonds to four Hf", "HSE06": -0.03, "r²SCAN": -0.02, "PBEsol": -0.01}, {"member": "a vacancy of O (built at O196), 4.2 Å into the amorphous HfO₂ from interface 2: O198, 2.6 Å from the defect's centre, with bonds to three Hf", "HSE06": 0.0, "r²SCAN": 0.0, "PBEsol": 0.0}, {"member": "a vacancy of O (built at O175), 3.2 Å into the amorphous HfO₂ from interface 2: O167, 2.6 Å from the defect's centre, with bonds to three Hf", "HSE06": -0.05, "r²SCAN": -0.04, "PBEsol": -0.03}, {"member": "a vacancy of O (built at O175), 3.2 Å into the amorphous HfO₂ from interface 2: O181, 4.0 Å from the defect's centre, with bonds to two Hf", "HSE06": 0.0, "r²SCAN": 0.01, "PBEsol": 0.04}, {"member": "a vacancy of O (built at O120), 0.9 Å into the amorphous HfO₂ from interface 2: O197, 3.6 Å from the defect's centre, with bonds to three Hf", "HSE06": 0.06, "r²SCAN": 0.06, "PBEsol": 0.07}], "agreement": {"margin": 0.1, "all methods": {"on_each_member's_sign": {"agree": 1, "disagree": 0, "too_close_to_tell": 7}, "on_each_pair's_order": {"agree": 10, "disagree": 0, "too_close_to_tell": 18}}, "r²SCAN against HSE06": {"on_each_member's_sign": {"agree": 2, "disagree": 0, "too_close_to_tell": 6}, "on_each_pair's_order": {"agree": 11, "disagree": 0, "too_close_to_tell": 17}, "mean_difference": -0.00125, "mean_absolute_difference_as_percent_of_the_mean_size": null, "mean_absolute_difference_in_changes_between_members_as_percent_of_their_mean_size": 8.3}, "PBEsol against HSE06": {"on_each_member's_sign": {"agree": 1, "disagree": 0, "too_close_to_tell": 7}, "on_each_pair's_order": {"agree": 10, "disagree": 0, "too_close_to_tell": 18}, "mean_difference": 0.0075, "mean_absolute_difference_as_percent_of_the_mean_size": null, "mean_absolute_difference_in_changes_between_members_as_percent_of_their_mean_size": 15.7}}}, {"quantity": "the change that the defect makes in an atom's O 1s binding energy, in eV, with the defect in charge +2", "methods_and_checks": ["XPS binding energies by ΔSCF in VASP 6.6.1, with plane waves to 420 eV and PAW potentials, in the screened hybrid HSE06, the meta-GGA r²SCAN and the GGA PBEsol, each self-consistent. A binding energy is the total energy with one core electron taken from one atom, less the ground state's, with the atoms held. The valence electrons relax about the hole. The hole is spherical and has no spin, and the other core electrons are frozen, so there are no multiplets, spin–orbit splittings, satellites or widths. The structures were relaxed beforehand in our DFT code's HSE06. The runs have the one k-point (¼, ¼, ¼). The electron leaves the cell, and the hole's periodic images are removed by this study's own solution of Komsa and Pasquarello's model, with the layers' calculated optical permittivities. That leaves a lone hole at its nearest interface, with the thick layer on each side going on for ever, and with any layer of under 8.5 Å between them as it is. No layer has free carriers. The defect has the lowest form that a search found near its site, from starts that were built by rule or proposed by learned potentials. It's named as it was built, and its bonds show what it became. Only a few of the added and near atoms have a hole. Most near ones were picked for a bond to an added atom or for the largest change of their potential in our DFT code, so they aren't typical. Each charge has the spin that a search for lower electronic states found in our DFT code, and keeps it with the hole. Of the charges that stayed at the defect, those given are up to three that HSE06 has lowest as the Fermi level crosses the gap of Si, with the one at its top, and the neutral one of a bare O vacancy. None under −4 was tried, and those over +4 only for some impurities and added protons. The defect's own images are removed by that model too, with static permittivities, and its cell is lined up with the clean stack at the far atoms. Each binding energy is calculated as a difference from the same line in a gas, and put on an absolute scale by the measured O 1s at 539.9 eV in H₂O (as given in Huang, J. Chem. Theory Comput., 20, 7990, 2024). A shift uses no measured value. The valence edge of Si is its bulk's, at the layer's middle in the clean stack, in each functional's own bands, and a crystal's includes spin–orbit coupling. Its distance from this cell's last filled level is our DFT code's, with r²SCAN's for PBEsol. A measurement from the Fermi level is higher by that level's height over the edge. Against measurements, this study's HSE06 values (r²SCAN's at metals) were off on average by 0.32 eV (28.4%) in 55 shifts of atoms at interfaces or defects (with the right sign in 50 of the 51 of 0.3 eV or more), 0.33 eV (12.1%) in 16 shifts between layers (with the right sign in 16 of the 16 of 0.3 eV or more) and 0.42 eV (42% of a typical shift of 1 eV) in 38 lines counted from another element's or from a metal's Fermi level. Our marks are 25% with nine right signs in ten for each of the first two groups, and 0.5 eV for the third. By those, the first misses. Without GeO₂'s values, whose miss led us to change Ge's PAW file, the first group was 0.29 eV (26.6%) off, and the first misses. 49 more measured values have no calculated one. A measured peak's assignment to a bonding is itself often inferred, and some were measured on another shell, as Ga's and Ge's 3d. Of the shifts in the first two groups, O's 12 were 0.50 eV (32.1%) off. As a test of the frozen core, HSE06's shifts between gas molecules were set against all-electron ΔSCF in PySCF: O 1s was, on average over 15 shifts, 0.02 eV (1%) off. Each value is one atom's, in one small model, and atoms of one bonding differ by a few tenths of an eV in a glass. The core is frozen but for the hole."], "members": [{"member": "a vacancy of O (built at O233), 6.6 Å into the amorphous HfO₂ from interface 2: O128, 2.5 Å from the defect's centre, with bonds to two Hf", "HSE06": 0.17, "r²SCAN": 0.17, "PBEsol": 0.13}, {"member": "a vacancy of O (built at O233), 6.6 Å into the amorphous HfO₂ from interface 2: O228, 1.9 Å from the defect's centre, with bonds to three Hf", "note": "Going by the potential at this atom in our DFT code's HSE06, a cell of twice the area would add -0.15 eV to its line.", "HSE06": 0.71, "r²SCAN": 0.67, "PBEsol": 0.61}, {"member": "a vacancy of O (built at O196), 4.2 Å into the amorphous HfO₂ from interface 2: O155, 3.3 Å from the defect's centre, with bonds to three Hf", "note": "With the defect in charge +2, the defect has rebonded, and left the site at which it was built; O187 lies 2.6 Å from its own site in the clean stack; O187 has moved onto the site of O196; 4 bonds beyond the defect's own atoms have formed or broken, so the changes include a rearrangement of the stack; in a cell of twice the area, where it may have relaxed to another form, the potential at these atoms differs by up to 0.36 eV in our DFT code's HSE06. Going by the potential at this atom in our DFT code's HSE06, a cell of twice the area would add -0.22 eV to its line."}, {"member": "a vacancy of O (built at O196), 4.2 Å into the amorphous HfO₂ from interface 2: O187, 0.1 Å from the defect's centre, with bonds to three Hf", "note": "With the defect in charge +2, the defect has rebonded, and left the site at which it was built; O187 lies 2.6 Å from its own site in the clean stack; O187 has moved onto the site of O196; 4 bonds beyond the defect's own atoms have formed or broken, so the changes include a rearrangement of the stack; in a cell of twice the area, where it may have relaxed to another form, the potential at these atoms differs by up to 0.36 eV in our DFT code's HSE06. Going by the potential at this atom in our DFT code's HSE06, a cell of twice the area would add -0.36 eV to its line."}, {"member": "a vacancy of O (built at O196), 4.2 Å into the amorphous HfO₂ from interface 2: O198, 2.7 Å from the defect's centre, with bonds to three Hf", "note": "With the defect in charge +2, the defect has rebonded, and left the site at which it was built; O187 lies 2.6 Å from its own site in the clean stack; O187 has moved onto the site of O196; 4 bonds beyond the defect's own atoms have formed or broken, so the changes include a rearrangement of the stack; in a cell of twice the area, where it may have relaxed to another form, the potential at these atoms differs by up to 0.36 eV in our DFT code's HSE06. Going by the potential at this atom in our DFT code's HSE06, a cell of twice the area would add -0.23 eV to its line."}, {"member": "a vacancy of O (built at O175), 3.2 Å into the amorphous HfO₂ from interface 2: O181, 4.2 Å from the defect's centre, with bonds to two Hf"}]}, {"quantity": "the change that the defect makes in an atom's O 1s binding energy, in eV, with the defect in charge +1", "methods_and_checks": ["XPS binding energies by ΔSCF in VASP 6.6.1, with plane waves to 420 eV and PAW potentials, in the screened hybrid HSE06, the meta-GGA r²SCAN and the GGA PBEsol, each self-consistent. A binding energy is the total energy with one core electron taken from one atom, less the ground state's, with the atoms held. The valence electrons relax about the hole. The hole is spherical and has no spin, and the other core electrons are frozen, so there are no multiplets, spin–orbit splittings, satellites or widths. The structures were relaxed beforehand in our DFT code's HSE06. The runs have the one k-point (¼, ¼, ¼). The electron leaves the cell, and the hole's periodic images are removed by this study's own solution of Komsa and Pasquarello's model, with the layers' calculated optical permittivities. That leaves a lone hole at its nearest interface, with the thick layer on each side going on for ever, and with any layer of under 8.5 Å between them as it is. No layer has free carriers. The defect has the lowest form that a search found near its site, from starts that were built by rule or proposed by learned potentials. It's named as it was built, and its bonds show what it became. Only a few of the added and near atoms have a hole. Most near ones were picked for a bond to an added atom or for the largest change of their potential in our DFT code, so they aren't typical. Each charge has the spin that a search for lower electronic states found in our DFT code, and keeps it with the hole. Of the charges that stayed at the defect, those given are up to three that HSE06 has lowest as the Fermi level crosses the gap of Si, with the one at its top, and the neutral one of a bare O vacancy. None under −4 was tried, and those over +4 only for some impurities and added protons. The defect's own images are removed by that model too, with static permittivities, and its cell is lined up with the clean stack at the far atoms. Each binding energy is calculated as a difference from the same line in a gas, and put on an absolute scale by the measured O 1s at 539.9 eV in H₂O (as given in Huang, J. Chem. Theory Comput., 20, 7990, 2024). A shift uses no measured value. The valence edge of Si is its bulk's, at the layer's middle in the clean stack, in each functional's own bands, and a crystal's includes spin–orbit coupling. Its distance from this cell's last filled level is our DFT code's, with r²SCAN's for PBEsol. A measurement from the Fermi level is higher by that level's height over the edge. Against measurements, this study's HSE06 values (r²SCAN's at metals) were off on average by 0.32 eV (28.4%) in 55 shifts of atoms at interfaces or defects (with the right sign in 50 of the 51 of 0.3 eV or more), 0.33 eV (12.1%) in 16 shifts between layers (with the right sign in 16 of the 16 of 0.3 eV or more) and 0.42 eV (42% of a typical shift of 1 eV) in 38 lines counted from another element's or from a metal's Fermi level. Our marks are 25% with nine right signs in ten for each of the first two groups, and 0.5 eV for the third. By those, the first misses. Without GeO₂'s values, whose miss led us to change Ge's PAW file, the first group was 0.29 eV (26.6%) off, and the first misses. 49 more measured values have no calculated one. A measured peak's assignment to a bonding is itself often inferred, and some were measured on another shell, as Ga's and Ge's 3d. Of the shifts in the first two groups, O's 12 were 0.50 eV (32.1%) off. As a test of the frozen core, HSE06's shifts between gas molecules were set against all-electron ΔSCF in PySCF: O 1s was, on average over 15 shifts, 0.02 eV (1%) off. Each value is one atom's, in one small model, and atoms of one bonding differ by a few tenths of an eV in a glass. The core is frozen but for the hole."], "members": [{"member": "a vacancy of O (built at O175), 3.2 Å into the amorphous HfO₂ from interface 2: O167, 2.5 Å from the defect's centre, with bonds to three Hf"}, {"member": "a vacancy of O (built at O175), 3.2 Å into the amorphous HfO₂ from interface 2: O181, 4.1 Å from the defect's centre, with bonds to two Hf", "HSE06": 0.52, "r²SCAN": 0.51, "PBEsol": 0.5}, {"member": "a vacancy of O (built at O120), 0.9 Å into the amorphous HfO₂ from interface 2: O197, 3.7 Å from the defect's centre, with bonds to three Hf", "HSE06": 0.36}]}]}